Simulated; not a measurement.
{"formula": "Y3RhIr2ZnSn2", "space_group": "Amm2", "property": "Mössbauer parameters", "of": {"nucleus": "119Sn"}, "method": {"name": "r²SCAN", "program": "dft", "known_error": "In our tests its isomer shifts missed 27 measured ones by 0.12 mm/s on average, and its splittings were typically a quarter off, and too large for tin(II)."}, "notes": ["The parameters are for atoms at rest. Velocities are for the γ ray of 23.87 keV. The splitting has the sign of eQVzz, for the excited level's tabulated quadrupole moment Q of −132 mb (Stone, IAEA, INDC(NDS)-0833, 2021).", "The isomer shift is against CaSnO₃ or SnO₂, from the density at the nucleus by a straight line that is fitted to the measured shifts of 27 sites. How well it ranks similar crystals hasn't been tested.", "Spin–orbit coupling is left out, which can move the gradients at and beside Ir and Sn. In our tests it moved some heavy elements' by next to nothing, and Bi's in Bi₂Se₃ by over half."], "structure": {"cell": {"a": 3.858, "b": 12.779, "c": 7.437}, "sites": [["Y", "2a", 0, 0, 0], ["Y", "4d", 0, 0.2, 0.3738], ["Rh", "2a", 0, 0, 0.5753], ["Ir", "4e", 0.5, 0.1673, 0.0767], ["Zn", "2b", 0.5, 0, 0.319], ["Sn", "4e", 0.5, 0.1264, 0.7073]], "relaxed_in": "r²SCAN", "starting_structure": "a calculated one from the Open Quantum Materials Database"}, "values": {"sites": {"Sn": {"isomer_shift_mm_per_s": 1.68, "quadrupole_splitting_mm_per_s": 0.24, "Vzz_1e21_V_per_m2": -2.9, "asymmetry": 0.18, "Vzz_axis": "towards a neighbouring Ir"}}}, "ground_state": {"method": "r²SCAN", "program": "dft", "energy_above_hull_meV_per_atom": 34, "magnetic_order": "none"}, "notes_on_the_results": {"notes": ["By Löwdin's projections, Sn's valence shell holds 1.35 s and 2.90 p electrons, of which the p orbital along the axis of Vzz holds 1.01 electrons, and the two across it 0.94 each on average. These counts move charge from anions to cations, so they compare only between sites with like neighbours, and to about 0.03 electron. In our tests an imbalance of under 0.2 electron followed the gradient poorly. In a few test crystals an s electron was worth about +3.6 mm/s of shift, and a p electron −0.4."]}, "run_times": {"this_property": ["r²SCAN single point with electric field gradients, 2 runs (9 atoms): 23 s (1,092 k-points) and 43 s (2,112 k-points) on 16 vCPUs (AMD EPYC).", "r²SCAN single point (9 atoms, 480 k-points): 47 s on 4 vCPUs (AMD EPYC).", "Together these used 21 vCPU-minutes."]}}